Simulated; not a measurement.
{"formula": "Pd2PtTe4", "space_group": "C2/m", "property": "electric field gradients and quadrupole couplings", "method": {"name": "r²SCAN", "program": "our DFT code", "known_error": "These runs use's own PAW data, which differ from the ground state's."}, "notes": ["The gradients are for atoms at rest. Vzz is the tensor's principal value of largest size. A coupling is the size of eQVzz/h, for the isotope's tabulated quadrupole moment Q (Stone, IAEA, INDC(NDS)-0833, 2021). A site's number counts its element's sites in the structure's order.", "Spin–orbit coupling is left out, which can move the gradients at and beside Pt and Te. In our tests it moved some heavy elements' by next to nothing, and Bi's in Bi₂Se₃ by over half.", "We haven't compared a gradient at Pt with measurement, so the known error doesn't cover it."], "caution": "Some of these results are doubtful; see the notes after them.", "structure": {"cell": {"a": 13.118, "b": 4.201, "c": 6.971, "beta": 120.73}, "sites": [["Pd", "4i", 0.2644, 0, 0.2842], ["Pt", "2a", 0, 0, 0], ["Te", "4i", 0.113, 0, 0.4553], ["Te", "4i", 0.3643, 0, 0.0163]], "relaxed_in": "r²SCAN", "starting_structure": "a calculated one from the Alexandria database"}, "values": {"sites": {"Pd": {"Vzz_1e21_V_per_m2": 1.74, "asymmetry": 0.42, "isotope": "105Pd", "quadrupole_coupling_size_MHz": 27.7, "highest_NQR_line_MHz": 8.06}, "Pt": {"Vzz_1e21_V_per_m2": -1.43, "asymmetry": 0.3, "Vzz_axis": "at 87° to its shortest bond (to Te)"}, "Te1": {"Vzz_1e21_V_per_m2": -22.1, "asymmetry": 0.42}, "Te2": {"Vzz_1e21_V_per_m2": -21.2, "asymmetry": 0.21}}}, "ground_state": {"method": "r²SCAN", "program": "our DFT code", "energy_above_hull_meV_per_atom": 88, "magnetic_order": "none"}, "notes_on_the_results": {"notes": ["At Pt, a coarser mesh of k-points changes the gradient by 8%.", "By Löwdin's projections in our DFT code, Pt's d orbitals hold 9.05 electrons, and dxy + dx²−y² − (dxz + dyz)/2 − dz² is −0.08, with z along the axis of Vzz. These counts move charge from anions to cations, so they compare only between sites with like neighbours, and to about 0.03 electron. A positive imbalance makes Vzz more positive, but uneven p orbitals, which aren't counted, often outweigh it.", "The gradient at Pd and Pt is what is left of large parts that cancel. In our repeats of gradients over 0.3 × 10²¹ V/m² that passed our other checks, our DFT code's and VASP's sizes differed by over a quarter at 3 of 36 sites of Pd.", "At Pd, Te1 and Te2, a coarser mesh of k-points may change the gradient by up to a quarter, or by 0.04 × 10²¹ V/m² where it is small."]}, "run_times": {"this_property": ["Our DFT code, r²SCAN single point with electric field gradients (7 atoms, 2,400 k-points): 99 s on 16 vCPUs (Intel Xeon).", "Our DFT code, r²SCAN single point with electric field gradients on a coarser k-mesh as a check (7 atoms, 1,125 k-points): 54 s on 4 vCPUs (Intel Xeon).", "Our DFT code, r²SCAN single point (7 atoms, 560 k-points): 12 s on 16 vCPUs (AMD EPYC).", "Together these used 33 vCPU-minutes."]}}